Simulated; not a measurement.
{"formula": "Co2Ir3", "space_group": "R-3m", "property": "altermagnetism and spin splitting", "method": {"name": "r²SCAN", "program": "dft", "known_error": "Its classing of a given order agreed with a second analysis for all 137 antiferromagnets in our tests, so it is as sure as the calculated order and structure."}, "notes": ["The values leave out spin–orbit coupling.", "The remaining notes are on the crystal's structure and ground state.", "r²SCAN puts the magnetic metals Cr, Fe and Co too low in energy beside many of their compounds, so one that has been made can seem unstable, most of all where that element is among its competing phases.", "r²SCAN can give a metal moments that are too large, or that the real one lacks, and can choose the wrong order."], "structure": {"cell": {"a": 2.668, "c": 31.848}, "sites": [["Co", "6c", 0, 0, 0.3991], ["Ir", "3a", 0, 0, 0], ["Ir", "6c", 0, 0, 0.2027]], "relaxed_in": "r²SCAN", "starting_structure": "a calculated one from the Alexandria database"}, "values": {"is_altermagnet": false, "largest_spin_moment_within_a_sphere_μB": 2.01}, "ground_state": {"method": "r²SCAN", "program": "dft", "energy_above_hull_meV_per_atom": 39, "magnetic_order": "antiferromagnetic"}, "notes_on_the_results": {"notes": ["In the calculated order, spins are parallel out to 2.67 Å, and opposed in all of the Co–Co pairs at 4.46 Å and in none at 4.62 Å. The real crystal's pattern can be another.", "It isn't an altermagnet, since an inversion takes one spin's atoms to the other's, which makes the two spins' bands the same at every k-point. None of the orders that were searched is one."]}}